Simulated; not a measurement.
{"formula": "Mg4(CN2)N2", "space_group": "Pnma", "property": "band gap", "method": {"name": "HSE06, without phonons or spin–orbit coupling, but for the values that name the coupling", "program": "dft", "known_error": "In our tests on 150 semiconductors to which it gave 1 to 4 eV, HSE06 missed the measured gap by 0.3 eV on average, and was up to about 1 eV too narrow in ionic ones."}, "structure": {"cell": {"a": 10.144, "b": 3.172, "c": 12.455}, "sites": [["Mg", "4c", 0.1062, 0.25, 0.0495], ["Mg", "4c", 0.1451, 0.25, 0.6376], ["Mg", "4c", 0.3641, 0.25, 0.3405], ["Mg", "4c", 0.3834, 0.25, 0.7377], ["C", "4c", 0.1186, 0.25, 0.4255], ["N", "4c", 0.0181, 0.25, 0.3697], ["N", "4c", 0.0193, 0.25, 0.8871], ["N", "4c", 0.2216, 0.25, 0.4768], ["N", "4c", 0.2438, 0.25, 0.2022]], "relaxed_in": "r²SCAN", "starting_structure": "a calculated one from the Alexandria database"}, "values": {"band_gap_eV": 3.23, "gap_type": "direct", "valence_top_at": "Γ", "conduction_bottom_at": "Γ", "least_direct_gap_eV": 3.23, "band_gap_with_spin_orbit_eV": 3.23}, "ground_state": {"method": "r²SCAN", "program": "dft", "energy_above_hull_meV_per_atom": 77, "band_gap_eV": 2.54, "magnetic_order": "none"}, "notes_on_the_results": {"notes": ["Spin–orbit coupling doesn't change the gap in r²SCAN on this structure, and so is taken not to change HSE06's."]}, "run_times": {"this_property": ["HSE06 single point with band energies (36 atoms, 24 k-points, bands at 5 k-points): 44 s on 16 vCPUs (AMD EPYC).", "r²SCAN+SOC single point with band energies (36 atoms, 24 k-points, with a search for the band edges over many further k-points): 47 s on 16 vCPUs (AMD EPYC).", "Together these used 24 vCPU-minutes.", "Of these, the runs added for a study of the band edges with spin–orbit coupling (methods run: r²SCAN+SOC) used 13 vCPU-minutes.", "A calculation may also rest on runs that weren't added for it."]}}